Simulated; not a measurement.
{"formula": "TiAuGa", "space_group": "P6_3/mmc", "property": "electric field gradients and quadrupole couplings", "method": {"name": "r²SCAN", "program": "dft", "known_error": "These runs use the DFT code's usual PAW data, as the ground state did."}, "notes": ["The gradients are for atoms at rest. Vzz is the tensor's principal value of largest size. A coupling is the size of eQVzz/h, for the isotope's tabulated quadrupole moment Q (Stone, IAEA, INDC(NDS)-0833, 2021).", "Spin–orbit coupling is left out, which can move the gradients at and beside Au. In our tests it moved some heavy elements' by next to nothing, and Bi's in Bi₂Se₃ by over half.", "The gradients are those of the magnetic state, whose order, uneven filling of the orbitals or slight distortion can give a site a gradient or an asymmetry that the structure's symmetry forbids. Where it makes a site's atoms differ, the largest is given. An NQR line leaves out the hyperfine field of that order, which would split it.", "The remaining notes are on the crystal's structure and ground state.", "r²SCAN can give a metal moments that are too large, or that the real one lacks, and can choose the wrong order."], "caution": "Some of these results are doubtful; see the notes after them.", "structure": {"cell": {"a": 4.385, "c": 5.915}, "sites": [["Ti", "2a", 0, 0, 0], ["Au", "2c", "1/3", "2/3", 0.25], ["Ga", "2d", "1/3", "2/3", 0.75]], "relaxed_in": "r²SCAN", "starting_structure": "a calculated one, made by putting other elements into a structure from the Materials Project or the Crystallography Open Database and relaxing it with the learned potential PET-OMat"}, "values": {"sites": {"Ti": {"Vzz_1e21_V_per_m2": -4.3, "asymmetry": 0.15, "isotope": "49Ti", "quadrupole_coupling_size_MHz": 25.7, "highest_NQR_line_MHz": 5.49}, "Au": {"Vzz_1e21_V_per_m2": 17.3, "asymmetry": 0.0, "Vzz_axis": "along c", "isotope": "197Au", "quadrupole_coupling_size_MHz": 229, "highest_NQR_line_MHz": 114}, "Ga": {"Vzz_1e21_V_per_m2": 9.87, "asymmetry": 0.01, "isotope": "69Ga", "quadrupole_coupling_size_MHz": 40.8, "highest_NQR_line_MHz": 20.4}}}, "ground_state": {"method": "r²SCAN", "program": "dft", "energy_above_hull_meV_per_atom": 9, "magnetic_order": "antiferromagnetic"}, "notes_on_the_results": {"notes": ["By Löwdin's projections in the DFT code, Au's d orbitals hold 9.52 electrons, and dxy + dx²−y² − (dxz + dyz)/2 − dz² is −0.07, with z along the axis of Vzz. These counts move charge from anions to cations, so they compare only between sites with like neighbours, and to about 0.03 electron. A positive imbalance makes Vzz more positive, but uneven p orbitals, which aren't counted, often outweigh it.", "The gradient at Au is less sure than the known error says. Those of linear gold(I) were 11 to 38% too small, and those of square-planar gold(III) up to 1.9 mm/s off, most of all where the measured one is near zero.", "At Ti and Ga, a coarser mesh of k-points may change the gradient by up to a quarter, or by 0.04 × 10²¹ V/m² where it is small.", "The remaining notes are on the crystal's structure and ground state.", "The crystal lies 9 meV per atom above another structure of this formula, one from our own calculations in space group P6_3mc.", "A non-collinear magnetic order, of which none was calculated, is likely to be lower.", "In its magnetic order, a distortion strains the crystal by up to 0.3%, which is averaged out in the structure that is given."]}, "run_times": {"this_property": ["r²SCAN single point with electric field gradients (12 atoms, 960 k-points, spin-polarised): 40 s on 16 vCPUs (Intel Xeon).", "r²SCAN single point with electric field gradients on a coarser k-mesh as a check (12 atoms, 450 k-points, spin-polarised): 2.0 min on 4 vCPUs (Intel Xeon).", "r²SCAN single point (12 atoms, 648 k-points, spin-polarised): 46 s on 16 vCPUs (AMD EPYC).", "Together these used 31 vCPU-minutes."]}}